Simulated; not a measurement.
{"formula": "LuCuB5O10", "space_group": "Ibam", "property": "dielectric response", "method": {"name": "r²SCAN finite displacements for the vibrations and the Born charges, by forces and Berry phases, and HSE06 perturbation theory for the electronic permittivity, at 0 K, in its magnetic order", "program": "dft", "known_error": "In our tests of this method on magnetic insulators in which HSE06 gave a value, most of them with a U, the electronic permittivity was typically 5% from the measured one (12 crystals, whose mean errors reached 10%), and the static one typically 7% (15, many measured at room temperature, whose mean errors reached 21%)."}, "notes": ["Perturbation theory here doesn't take r²SCAN with spin, so the electronic permittivity is HSE06's, on the same structure.", "The indices and the reflectance, at normal incidence, hold well below the gap and above the vibrations, and the polarisability is by Clausius and Mossotti's relation. A single permittivity is a mean over directions, and the single index and the reflectance follow from the mean electronic permittivity. The principal indices are listed lowest first, and the birefringence is their spread.", "Tensors have x along a and y in the plane of a and b, and a Born tensor is that of the atom at its site's listed position, with a row for each direction of the field. An element's sites are numbered in the structure's order.", "The listed frequencies are harmonic, at Γ and transverse, with each degenerate set given once. Stability away from Γ wasn't calculated.", "The remaining notes are on the crystal's structure and ground state.", "r²SCAN can choose the wrong magnetic order, or give one to a crystal that really has none."], "caution": "The crystal's structure or ground state is in some doubt; see the notes after the results.", "values": {"static_permittivity": 6.95, "electronic_permittivity": 2.99, "ionic_permittivity": 3.97, "refractive_index": 1.73, "principal_refractive_indices": [1.639, 1.771, 1.771], "birefringence": 0.132, "reflectance_below_the_gap": 0.071, "electronic_polarisability_Å3_per_formula_unit": 15.7, "static_permittivity_tensor": [[7.58, 0, 0], [0, 6.67, 0], [0, 0, 6.6]], "electronic_permittivity_tensor": [[2.69, 0, 0], [0, 3.14, 0], [0, 0, 3.14]], "born_charges_e": [{"site": "Lu", "mean": 3.87, "tensor": [[3.72, 0, 0], [0, 3.29, 0], [0, 0, 4.6]]}, {"site": "Cu", "mean": 1.91, "tensor": [[1.64, 0.05, 0], [-0.07, 2.32, 0], [0, 0, 1.77]]}, {"site": "B1", "mean": 2.84, "tensor": [[2.72, 0, 0], [0, 2.79, 0], [0, 0, 3.0]]}, {"site": "B2", "mean": 2.34, "tensor": [[1.17, 0.65, -0.15], [0.61, 3.04, 0.17], [-0.04, 0.1, 2.79]]}, {"site": "O1", "mean": -1.67, "tensor": [[-0.97, -0.33, 0], [-0.33, -1.35, 0], [0, 0, -2.7]]}, {"site": "O2", "mean": -1.75, "tensor": [[-1.09, -0.48, 0.04], [-0.41, -2.5, 0.2], [0.04, 0.15, -1.65]]}, {"site": "O3", "mean": -1.91, "tensor": [[-1.62, 0.05, 0.11], [-0.04, -1.97, -1.0], [0.05, -0.93, -2.13]]}], "infrared_active_frequencies_cm-1": [101, 108, 134, 144, 160, 161, 194, 198, 210, 225, 226, 271, 286, 305, 311, 317, 336, 380, 483, 503, 523, 559, 606, 638, 663, 698, 744, 745, 822, 865, 870, 963, 1003, 1034, 1246, 1254, 1294, 1328, 1364, 1374], "permittivity_that_each_adds": [0.45, 0.0, 0.17, 0.46, 0.0, 0.07, 0.0, 0.35, 0.35, 0.01, 0.12, 0.09, 0.01, 0.0, 0.02, 0.26, 0.01, 0.01, 0.01, 0.0, 0.12, 0.03, 0.15, 0.04, 0.1, 0.02, 0.0, 0.01, 0.03, 0.08, 0.05, 0.17, 0.07, 0.25, 0.06, 0.14, 0.0, 0.01, 0.04, 0.22], "other_optical_frequencies_cm-1": [73, 109, 122, 130, 165, 183, 193, 199, 201, 212, 217, 219, 228, 232, 243, 280, 304, 323, 330, 371, 407, 411, 422, 424, 504, 507, 524, 541, 546, 575, 602, 607, 613, 640, 654, 687, 691, 704, 752, 764, 796, 827, 864, 933, 938, 982, 1035, 1080, 1100, 1250, 1255, 1262, 1266, 1318, 1323, 1367, 1395, 1449, 1466], "highest_polar_longitudinal_frequency_cm-1": 1554}, "structure": {"cell": {"a": 6.175, "b": 8.477, "c": 12.595}, "sites": [["Lu", "4a", 0, 0, 0.25], ["Cu", "4c", 0, 0, 0], ["B", "4b", 0.5, 0, 0.25], ["B", "16k", 0.1175, 0.3078, 0.0993], ["O", "8j", 0.1486, 0.3747, 0], ["O", "16k", 0.064, 0.1553, 0.112], ["O", "16k", 0.151, 0.4052, 0.1863]], "relaxed_in": "r²SCAN", "starting_structure": "a measured one from the Crystallography Open Database"}, "ground_state": {"method": "r²SCAN", "program": "dft", "energy_above_hull_meV_per_atom": 21, "magnetic_order": "ferromagnetic", "kind_of_order_is_decided_in_this_method": false}, "notes_on_the_results": {"notes": ["Of the 3.97 that the ions add to the mean permittivity, 0.46 comes from the vibration at 144 cm⁻¹ (kinetic energy 48% O, 39% Cu and 10% B), 0.45 from that at 101 cm⁻¹ (49% Lu, 35% Cu and 13% O) and 0.35 from that at 210 cm⁻¹ (81% O). The polar vibrations' mean frequency, weighted by what each adds and taken over inverse squares, is 194 cm⁻¹.", "The lowest optical vibration's kinetic energy is 83% Lu and 15% O, and the highest one's 71% B and 29% O.", "The structure's symmetry forbids piezoelectricity.", "For comparison, the crystal was relaxed again and calculated wholly in PBEsol, with a U of 7 eV on Cu. Its volume there is 0.3% smaller. Its gap on the k-mesh is then 2.27 eV. That gives a mean electronic permittivity of 3.39 and a static one of 7.47, with the lowest vibration at 73 cm⁻¹. That relaxation, and any run in PBEsol with phonons or Berry phases, count in this record's times, but not in its values.", "The remaining notes are on the crystal's structure and ground state.", "The crystal's relaxation began in space group Iba2 with 34 atoms in the primitive cell, and ended within 0.03 Å of the higher symmetry of space group Ibam.", "The magnetic order is undecided, since the lowest states are too close to rank with confidence.", "The gap depends on the order: in r²SCAN and on the same k-points, another state, with opposed spins and no net moment, has a gap that is 0.12 eV wider.", "Without a U, the gap in r²SCAN of a compound with moments on an open d shell can be several times too narrow."]}, "run_times": {"this_property": ["r²SCAN finite-difference Γ-point phonons with their ground state (34 atoms, 72 k-points, spin-polarised): 16 min on 16 vCPUs (Intel Xeon).", "r²SCAN single point with Berry-phase polarisation, 29 runs (34 atoms, 5×5×5 k-mesh, spin-polarised): 30 s to 2.5 min each on 16 vCPUs, summing to 41 min.", "HSE06 single point (34 atoms, 16 k-points, spin-polarised): 83 s on 16 vCPUs (Intel Xeon).", "HSE06 DFPT permittivity and Born charges with their ground state (34 atoms, 16 k-points, further k-points of its own for the field's response, spin-polarised): 8.0 min on 32 vCPUs (Intel Xeon).", "PBEsol+U single point, 2 runs (34 atoms, 32 k-points, spin-polarised): 20 to 22 s each on 4 vCPUs (Intel Xeon).", "PBEsol+U single point (34 atoms, 135 k-points, spin-polarised): 27 s on 16 vCPUs (Intel Xeon).", "PBEsol+U search for the lowest filling of the orbitals (34 atoms, 16 k-points, spin-polarised, light settings): 45 s on 4 vCPUs (Intel Xeon).", "PBEsol+U relaxation (34 atoms, 32 k-points, spin-polarised, 6 steps): 20 s on 16 vCPUs (Intel Xeon).", "PBEsol+U single point with band energies, 3 runs (34 atoms, 135 k-points, spin-polarised): from 19 s (bands at 10 k-points) to 61 s (bands at 56 k-points) on 16 vCPUs (Intel Xeon), summing to 1.9 min.", "PBEsol+U DFPT Γ-point phonons, permittivity and Born charges with their ground state (34 atoms, 72 k-points, further k-points of its own for the field's response, spin-polarised): 11 min on 16 vCPUs (Intel Xeon).", "Together these used 23 vCPU-hours."]}}